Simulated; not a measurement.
{"formula": "La2Pd4Sn3", "space_group": "Cmce", "property": "plasma frequency and Fermi velocity", "method": {"name": "r²SCAN", "program": "The DFT code and BoltzTraP2 26.3.1", "known_error": "In our tests on 28 metals, its plasma frequencies missed the measured ones by 13% in the median and were mostly too high, most of all in the magnets Fe and FeSn, at 1.7 and 2.6 times the measured."}, "notes": ["BoltzTraP2 interpolated the bands from 4786 irreducible k-points. The sums over the Fermi surface are at 300 K, without spin–orbit coupling. The plasma frequency is Drude's, unscreened. All electrons are taken to have one mean free path λ, which isn't calculated. Correlations that make electrons heavier are left out."], "structure": {"cell": {"a": 6.386, "b": 16.592, "c": 7.394}, "sites": [["La", "8f", 0, 0.1056, 0.421], ["Pd", "8e", 0.25, 0.4293, 0.25], ["Pd", "8f", 0, 0.1694, 0.0127], ["Sn", "4a", 0, 0, 0], ["Sn", "8e", 0.25, 0.2614, 0.25]], "relaxed_in": "r²SCAN", "starting_structure": "a calculated one from the Alexandria database"}, "values": {"plasma_frequency_eV": 2.79, "rms_fermi_velocity_1e5_m_per_s": 4.28, "resistivity_times_mean_free_path_1e-16_ohm_m2": 29.1, "lowest_plasma_frequency_eV": 2.3, "highest_plasma_frequency_eV": 3.13, "resistivity_times_mean_free_path_along_best_axis_1e-16_ohm_m2": 24.5, "resistivity_times_mean_free_path_along_worst_axis_1e-16_ohm_m2": 37.3}, "ground_state": {"method": "r²SCAN", "program": "dft", "energy_above_hull_meV_per_atom": 42, "magnetic_order": "none"}, "notes_on_the_results": {"notes": ["The plasma frequency is 3.13 eV along a, 2.89 along c and 2.30 along b, with a root mean square of 2.79. On their own k-mesh, these sums have 0.35 states per eV and atom at the Fermi level.", "The resistivity times λ is 24.5 × 10⁻¹⁶ Ω m² along a, 28.1 along c and 37.3 along b, with a harmonic mean of 29.1."]}, "run_times": {"this_property": ["r²SCAN single point with band energies, 19 runs (18 atoms, 120 k-points): from 17 s (bands at 42 k-points) to 97 s (bands at 684 k-points) on 16 vCPUs, summing to 16 min.", "BoltzTraP2, band interpolation and Boltzmann transport, 5 runs (18 atoms): from 3 s (6 bands, 42 irreducible k-points) to 24 s (7 bands, 1,670 irreducible k-points) on 4 vCPUs (AMD EPYC), summing to 42 s.", "BoltzTraP2, band interpolation and Boltzmann transport (18 atoms, 7 bands, 4,786 irreducible k-points): 2.3 min on 32 vCPUs (AMD EPYC).", "Together these used 5.4 vCPU-hours."]}}